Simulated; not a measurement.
{"material": "amorphous SiO₂/largely crystalline HfO₂ with an oxide layer of 75% La and 25% Tc", "family": "dipole layers between amorphous silica and largely crystalline hafnia", "design": {"dopant": "La", "codopant": "Tc", "share": 25}, "added_cations_1e14_per_cm2": {"La": 5.44, "Tc": 1.81}, "method": "Learned potentials made this structure. NEP89 quenched the two films, and PET-MAD relaxed them, and then, with every mass set to 25 u, melted the middle of the stack at 5000 K, held it at 3200 K for 4.5 ps, cooled it to 1400 K in 9 ps and then to 100 K, and relaxed it. r²SCAN at 500 eV (PAW, Γ point, dipole correction) then relaxed it for up to 12 steps, towards 0.12 eV/Å. Atoms tagged 0 stayed where the potentials put them, and those tagged 2 moved as one body. The undoped stacks' and crystalline oxides' values were calculated beforehand in the DFT code, with the same PAW files. A threshold shift is the vacuum step of a blank, which is the same stack with a layer of HfO₂, less this stack's. In trials with Tc alone, no chain of bonds joined the silica to the hafnia in 8 of 11 cells. The shift of such a cell is that of two separate faces with the oxide between them, and not of a bonded gate stack.", "check_against_measurements": "This method missed its check: for six elements, differences between mean shifts were 0.32 V off, where 0.25 was allowed and predicting no change gives 0.44. That supports a large change's direction, and not its size. The other quantities are unchecked. No measured shift was compared for Tc.", "limits": "There is no silicon channel, gate metal or fixed charge, and the layer was put at the interface by hand. The potentials have no explicit long-range electrostatics. PET-MAD's energies favour large dipoles more than r²SCAN's do, so it probably exaggerates differences between layers. The slab's free faces can set its gap. The melt's height is fixed by an assumed volume for each oxide, which the added thickness mostly repeats.", "note": "This is one small glass. Its step scatters from glass to glass by 0.6 to 1.2 V, depending on the layer, so only the mean of many is a prediction. A state's shares are as the DFT code divides it among the atoms, and another division would give other shares.", "zero_of_the_shifts": "The blank only adds HfO₂ to HfO₂, which should shift nothing, yet its vacuum step lies 0.26 ± 0.05 V from that of the stack with no layer, for an unknown cause. So the zero of these shifts is unsure by about that much, and those from the blank were mostly more negative than the measured ones.", "threshold_shift_of_all_cells_V": {"mean": -0.511, "standard_error": 0.071, "cells": 113, "mean_from_the_stack_with_no_layer": -0.247}, "r2SCAN": {"vacuum_step_hafnia_less_silica_eV": -1.349, "slab_gap_eV": 1.622, "highest_filled_state_shares": {"O": 0.94, "Si": 0.03, "Hf": 0.0, "La": 0.03, "Tc": 0.0}, "lowest_empty_state_shares": {"O": 0.5, "Si": 0.0, "Hf": 0.01, "La": 0.02, "Tc": 0.48}, "threshold_shift_V": -0.239, "largest_force_left_eV_per_angstrom": 0.115, "dopants": {"La": {"effective_coordination_number": 5.74, "oxygen_bond_angstrom": 2.423, "share_of_its_oxygens_on_Si": 0.38, "share_of_its_oxygens_on_Hf": 0.59}, "Tc": {"effective_coordination_number": 3.97, "oxygen_bond_angstrom": 1.714, "share_of_its_oxygens_on_Si": 0.0, "share_of_its_oxygens_on_Hf": 0.38}}, "Si_O_Si_bridges": 42, "oxygens_on_one_Si": 12, "O_O_bonds": 0}, "structure_from_the_learned_potentials": {"cell_angstrom": [10.5, 10.5, 30.0], "elements": "O Si O O Si O O O O O O O Si Si O O Si Si O O Si O O O O O O Si Si O Si Si O Si Si Si O Si O O O Si Si O O O O O Si Si O O Si Si O O O O O O Si O O O O Si O O O O Si O O O O Hf O O Hf O O O O O O O Hf O O O O O O Hf O O O O Hf O O O Hf Hf O O Hf Hf O O O O O O O O Hf O Hf O Hf Hf O Hf O Hf O Hf O Hf Hf O Hf O O Hf O Hf Hf O O Hf O Hf La La O O O O O Tc O O La O O Tc O La La O O O O O O La", "tags": "111010100010011100000100100111111011000101011111000100100001010010110010122222112211112221212122112212111122211111121222122221212111212122211211111111111111111111111111", "positions_angstrom": [[1.956, 5.074, 10.095], [3.78, 10.266, 11.929], [0.771, 3.841, 12.191], [10.174, 3.996, 5.228], [7.279, 0.75, 11.106], [6.128, 1.006, 5.706], [5.848, 1.339, 10.375], [4.032, 7.667, 8.33], [0.287, 7.834, 7.544], [8.171, 8.088, 7.894], [7.116, 8.89, 14.03], [9.475, 1.37, 5.62], [5.433, 10.312, 6.6], [3.452, 4.631, 9.601], [9.764, 8.447, 9.892], [8.874, 7.902, 12.32], [9.619, 8.668, 8.294], [2.504, 10.096, 6.862], [2.319, 4.42, 5.607], [2.261, 8.677, 6.06], [0.765, 8.012, 6.0], [7.568, 6.986, 10.126], [1.303, 0.606, 6.489], [10.314, 9.224, 5.389], [4.45, 5.859, 10.212], [5.412, 8.695, 6.283], [7.575, 3.194, 5.53], [2.253, 7.838, 12.004], [6.31, 8.966, 12.594], [9.372, 0.75, 16.935], [4.703, 6.226, 11.812], [10.043, 8.701, 13.18], [10.192, 3.885, 9.738], [4.936, 7.294, 7.025], [9.383, 4.079, 15.563], [0.552, 4.702, 10.849], [6.409, 2.52, 7.832], [6.594, 1.3, 8.894], [6.242, 6.45, 7.472], [3.949, 3.323, 10.35], [8.523, 5.543, 8.452], [9.056, 7.282, 10.812], [10.264, 0.127, 6.273], [8.039, 1.038, 9.667], [3.207, 6.606, 12.42], [5.209, 10.205, 12.752], [5.3, 4.975, 12.587], [5.611, 7.592, 12.109], [9.132, 2.937, 5.937], [0.816, 5.0, 5.86], [6.099, 10.469, 8.083], [2.228, 7.952, 10.368], [6.217, 2.586, 6.207], [9.75, 4.507, 8.326], [2.824, 9.199, 12.655], [9.269, 3.171, 7.541], [0.504, 5.069, 7.458], [4.152, 6.164, 6.149], [0.719, 6.55, 5.296], [4.132, 9.636, 10.436], [3.755, 4.588, 6.38], [9.023, 2.822, 14.565], [2.544, 9.824, 8.454], [3.454, 4.271, 7.943], [3.113, 1.204, 12.148], [7.463, 6.754, 8.465], [0.52, 3.789, 15.693], [10.048, 10.33, 13.229], [3.888, 0.28, 6.46], [4.923, 3.544, 5.881], [3.275, 8.716, 9.379], [9.679, 10.195, 7.736], [9.63, 0.563, 21.133], [2.577, 2.355, 22.752], [10.352, 2.347, 22.946], [3.981, 7.597, 23.242], [2.61, 0.598, 24.703], [7.861, 0.599, 24.703], [3.093, 4.059, 19.4], [3.832, 1.015, 17.0], [10.345, 5.844, 22.951], [7.855, 4.098, 24.717], [1.893, 5.652, 19.017], [1.594, 3.971, 20.824], [4.294, 4.113, 21.146], [1.57, 7.681, 20.638], [9.228, 4.094, 23.242], [2.605, 4.096, 24.712], [0.171, 0.592, 24.761], [6.849, 4.077, 20.959], [2.569, 5.841, 22.755], [9.542, 7.6, 21.069], [7.819, 5.842, 22.756], [8.336, 4.117, 19.42], [7.828, 2.358, 22.756], [10.352, 9.342, 22.943], [8.373, 7.784, 17.067], [1.574, 0.56, 20.534], [1.319, 2.346, 24.334], [7.858, 7.595, 24.707], [9.563, 4.071, 21.1], [5.417, 7.602, 24.772], [8.059, 7.302, 15.224], [0.251, 2.384, 17.201], [1.836, 2.453, 18.569], [7.219, 5.96, 19.375], [3.981, 4.098, 23.241], [6.57, 2.35, 24.339], [5.098, 9.346, 22.95], [6.745, 0.668, 20.871], [8.803, 5.496, 15.061], [4.212, 3.764, 16.942], [4.771, 7.572, 21.086], [4.512, 5.551, 19.119], [7.184, 8.812, 19.705], [0.167, 7.595, 24.767], [5.67, 5.705, 20.713], [5.421, 0.598, 24.764], [9.233, 7.593, 23.239], [5.414, 4.098, 24.77], [5.647, 9.494, 20.822], [3.987, 0.6, 23.238], [2.606, 7.595, 24.709], [6.565, 5.847, 24.342], [5.102, 2.35, 22.949], [5.76, 2.381, 20.699], [5.095, 5.85, 22.956], [0.403, 9.31, 20.742], [2.576, 9.345, 22.754], [0.583, 5.824, 20.6], [8.554, 7.488, 19.116], [9.803, 2.426, 19.156], [1.318, 9.342, 24.334], [9.94, 9.157, 18.976], [7.828, 9.345, 22.754], [0.454, 2.284, 20.776], [0.164, 4.093, 24.768], [9.238, 0.594, 23.236], [6.568, 9.347, 24.336], [4.219, 0.629, 21.16], [5.426, 8.05, 17.461], [1.314, 5.842, 24.338], [4.532, 9.657, 19.199], [3.167, 0.646, 19.24], [0.473, 9.548, 16.679], [1.095, 2.134, 13.608], [3.546, 2.5, 14.574], [0.822, 7.817, 12.723], [5.963, 6.697, 15.18], [9.748, 5.772, 19.119], [10.094, 6.048, 10.987], [4.426, 2.325, 16.068], [7.076, 2.55, 19.052], [6.072, 2.008, 15.624], [8.215, 0.521, 19.054], [3.19, 7.034, 16.341], [2.068, 9.652, 18.283], [4.737, 7.703, 15.954], [8.989, 3.733, 17.128], [8.125, 0.803, 14.528], [3.247, 7.59, 18.941], [1.146, 1.128, 15.865], [7.438, 1.627, 12.429], [9.755, 8.323, 14.763], [4.478, 9.161, 15.165], [7.247, 9.665, 11.428], [4.334, 2.358, 19.264], [4.964, 2.791, 12.2]]}, "structure_after_r2SCAN": {"cell_angstrom": [10.5, 10.5, 30.0], "elements": "O Si O O Si O O O O O O O Si Si O O Si Si O O Si O O O O O O Si Si O Si Si O Si Si Si O Si O O O Si Si O O O O O Si Si O O Si Si O O O O O O Si O O O O Si O O O O Si O O O O Hf O O Hf O O O O O O O Hf O O O O O O Hf O O O O Hf O O O Hf Hf O O Hf Hf O O O O O O O O Hf O Hf O Hf Hf O Hf O Hf O Hf O Hf Hf O Hf O O Hf O Hf Hf O O Hf O Hf La La O O O O O Tc O O La O O Tc O La La O O O O O O La", "tags": "111010100010011100000100100111111011000101011111000100100001010010110010122222112211112221212122112212111122211111121222122221212111212122211211111111111111111111111111", "positions_angstrom": [[1.93, 5.075, 10.072], [3.732, 10.229, 11.868], [0.766, 3.815, 12.154], [10.174, 3.996, 5.228], [7.224, 0.736, 11.095], [6.128, 1.006, 5.706], [5.802, 1.311, 10.344], [4.032, 7.667, 8.33], [0.287, 7.834, 7.544], [8.171, 8.088, 7.894], [7.02, 8.779, 13.979], [9.475, 1.37, 5.62], [5.433, 10.312, 6.6], [3.42, 4.617, 9.579], [9.734, 8.417, 9.897], [8.779, 7.779, 12.285], [9.619, 8.668, 8.294], [2.504, 10.096, 6.862], [2.319, 4.42, 5.607], [2.261, 8.677, 6.06], [0.765, 8.012, 6.0], [7.518, 6.955, 10.111], [1.303, 0.606, 6.489], [10.314, 9.224, 5.389], [4.418, 5.843, 10.157], [5.412, 8.695, 6.283], [7.575, 3.194, 5.53], [2.209, 7.815, 11.926], [6.23, 8.927, 12.547], [9.225, 0.47, 16.61], [4.657, 6.206, 11.745], [9.978, 8.591, 13.076], [10.188, 3.845, 9.719], [4.936, 7.294, 7.025], [9.383, 3.886, 15.361], [0.541, 4.671, 10.822], [6.409, 2.52, 7.832], [6.594, 1.3, 8.894], [6.242, 6.45, 7.472], [3.903, 3.308, 10.328], [8.523, 5.543, 8.452], [9.015, 7.216, 10.765], [10.264, 0.127, 6.273], [8.024, 1.039, 9.683], [3.18, 6.611, 12.38], [5.129, 10.159, 12.745], [5.245, 4.96, 12.529], [5.568, 7.564, 12.01], [9.132, 2.937, 5.937], [0.816, 5.0, 5.86], [6.099, 10.469, 8.083], [2.194, 7.922, 10.3], [6.217, 2.586, 6.207], [9.75, 4.507, 8.326], [2.704, 9.211, 12.57], [9.269, 3.171, 7.541], [0.504, 5.069, 7.458], [4.152, 6.164, 6.149], [0.719, 6.55, 5.296], [4.142, 9.566, 10.417], [3.755, 4.588, 6.38], [9.14, 2.605, 14.358], [2.544, 9.824, 8.454], [3.454, 4.271, 7.943], [3.073, 1.172, 12.012], [7.463, 6.754, 8.465], [0.5, 3.642, 15.624], [9.957, 10.206, 13.124], [3.888, 0.28, 6.46], [4.923, 3.544, 5.881], [3.261, 8.695, 9.351], [9.679, 10.195, 7.736], [9.512, 0.147, 20.793], [2.406, 1.929, 22.39], [10.18, 1.921, 22.584], [3.81, 7.17, 22.88], [2.438, 0.172, 24.341], [7.69, 0.173, 24.341], [3.009, 3.648, 19.033], [3.773, 0.676, 16.582], [10.174, 5.417, 22.589], [7.684, 3.672, 24.355], [1.801, 5.237, 18.68], [1.481, 3.551, 20.466], [4.172, 3.686, 20.792], [1.463, 7.266, 20.279], [9.057, 3.668, 22.88], [2.434, 3.669, 24.35], [-0.0, 0.166, 24.399], [6.733, 3.661, 20.611], [2.398, 5.415, 22.392], [9.424, 7.189, 20.733], [7.648, 5.415, 22.394], [8.222, 3.726, 19.066], [7.657, 1.931, 22.394], [10.181, 8.916, 22.581], [8.225, 7.441, 16.779], [1.442, 0.12, 20.161], [1.148, 1.92, 23.972], [7.687, 7.168, 24.345], [9.444, 3.665, 20.756], [5.246, 7.175, 24.41], [8.006, 7.052, 14.928], [0.16, 2.095, 16.924], [1.739, 2.016, 18.266], [7.127, 5.573, 19.075], [3.81, 3.672, 22.879], [6.399, 1.923, 23.977], [4.927, 8.92, 22.588], [6.611, 0.251, 20.552], [8.828, 5.277, 14.788], [3.844, 3.455, 16.809], [4.638, 7.152, 20.724], [4.44, 5.132, 18.78], [7.096, 8.405, 19.403], [-0.004, 7.169, 24.404], [5.562, 5.287, 20.382], [5.25, 0.172, 24.402], [9.062, 7.166, 22.877], [5.243, 3.672, 24.408], [5.534, 9.067, 20.478], [3.816, 0.174, 22.876], [2.435, 7.168, 24.347], [6.394, 5.421, 23.98], [4.931, 1.924, 22.587], [5.655, 1.971, 20.354], [4.924, 5.423, 22.593], [0.296, 8.882, 20.445], [2.405, 8.919, 22.391], [0.489, 5.399, 20.251], [8.457, 7.088, 18.794], [9.703, 2.044, 18.833], [1.147, 8.916, 23.972], [9.869, 8.762, 18.649], [7.657, 8.919, 22.392], [0.355, 1.875, 20.453], [-0.007, 3.667, 24.406], [9.067, 0.168, 22.874], [6.397, 8.92, 23.974], [4.069, 0.195, 20.811], [5.296, 7.638, 17.111], [1.143, 5.416, 23.976], [4.469, 9.265, 18.84], [3.074, 0.224, 18.912], [0.398, 9.279, 16.398], [1.004, 1.926, 13.362], [3.379, 2.384, 14.342], [0.763, 7.743, 12.602], [6.001, 6.298, 14.854], [9.658, 5.379, 18.773], [10.055, 5.997, 10.937], [4.234, 2.123, 15.822], [6.973, 2.13, 18.716], [5.904, 2.04, 15.371], [8.129, 0.107, 18.779], [3.227, 6.322, 15.997], [2.063, 9.222, 17.886], [4.664, 7.176, 15.606], [8.824, 3.465, 16.855], [7.997, 0.684, 14.475], [3.166, 7.164, 18.592], [1.075, 0.892, 15.606], [7.338, 1.627, 12.406], [9.717, 8.13, 14.627], [4.229, 8.58, 14.787], [7.2, 9.655, 11.43], [4.246, 1.922, 18.907], [4.931, 2.783, 12.164]]}, "run_times": ["melt and quench of 2 cells with the learned potential PET-MAD, 64 runs (168 atoms): 2,134 to 11,784 s each on 4 vCPUs (AMD EPYC, Intel Xeon).", "r²SCAN relaxation, 128 runs (168 atoms): 155 to 1,141 s each on 16 vCPUs (AMD EPYC, Intel Xeon).", "HSE06 single point, 4 runs (168 atoms): 984 to 2,833 s each on 16 vCPUs (AMD EPYC, Intel Xeon)."]}